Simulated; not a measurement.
{"material": "HfO2 with Ba on 3.12% of the cation sites and compensating vacancies on 1.56% of the O sites, as a (001) film at 0% biaxial strain", "wanted": "its permittivity, stiffness and piezoelectric constants", "series": ["Fluorite oxides with 1 Ba on cation sites and 1 anion vacancy, in a cell of 32 formula units, as a (001) film at 0% strain: the host changes", "HfO2 with 1 X on cation sites and 1 anion vacancy, in a cell of 32 formula units, as a (001) film at 0% strain: the element X changes", "HfO2 with n Ba on cation sites and n anion vacancies, in a cell of 32 formula units, as a (001) film at 0% strain: the number n changes", "HfO2 with 1 Ba on cation sites and 1 anion vacancy, in a cell of 32 formula units, as a (001) film: the strain changes"], "method": "Plane-wave PAW DFT in our DFT code, at 0 K, in a neutral periodic cell of 32 formula units, Hf31BaO63, with a smooth cutoff centred at 570 eV (510 in HSE06). Structures were searched with the learned potential PET-MAD, and relaxed on the forces of r²SCAN+rVV10. The cations are in one fixed quasi-random arrangement. Vacancies and guest anions are on the lowest sites that a search of each stress-free phase found. The search for the tetragonal phase leans against forms in which Hf and Zr lose their eighth bond, so such a form can lie lower. The film is a bulk cell with no surfaces, whose plane is held at this strain from the same composition's stress-free polar phase (positive is tensile). It can stretch and shear out of that plane. The other phases are clamped to that plane, each in the lowest of the orientations that fit it best. One that wasn't found may last in an orientation that fits less well. Values in r²SCAN, PBEsol and LDA are each relaxed again in that functional, on its own lattice. Gaps are between the last filled and the first empty level on four k-points that include Γ, after a search for lower electronic states, and HSE06's are on the r²SCAN+rVV10 structures. Optical permittivities and Born charges are by perturbation theory, on k-points that our DFT code refines. The ions' harmonic response, the stiffness and the Berry phases are by finite differences on the k-point (¼, ¼, ¼).", "definitions": "Permittivities are relative and at fixed strain, stiffnesses are at fixed field, and piezoelectric constants are the proper ones. All are those of one domain, with no part from moving walls, hopping defects or a change of phase. Axes 1, 2 and 3 are x, y and z, which lie along or near each cell's a, b and c. In the polar phase a is the long axis, and c points along the polarisation as counted from the fluorite structure. The tetragonal phase has a cell like the fluorite's, and its fourfold axis is that of its largest shift, which is usually a. d33f is along the normal of the film, with the plane across it clamped. A mean is a third of the trace. Stiffnesses are the slopes of the stress in the strained state, and C13 is that of σ3. The effective polar frequency is that at which one vibration with all the Born charges' strength would give the ions' part of the permittivity. The shifts are means along axis 3, for a field or a strain along it, and linearity is tested only there. Coordinations are Hoppe's effective ones.", "known_errors": ["Mean errors of r²SCAN+rVV10 against measurements at room temperature, with marks that were set beforehand: monoclinic and polar fluorites' static permittivity, 17% on 4 values (mark 25%); bulk yttria-stabilised zirconia's static permittivity, 21% on 4 values (mark 20%) and 44% on 1 change with doping, which misses; doped tetragonal and cubic films' static permittivity, 41% on 6 values (mark 25%), which misses; yttria-stabilised zirconia's optical permittivity, 9% on 1 value (mark 10%).", "For HfO2 and its alloys alone, the sizes were off by these amounts: static permittivity −31 to +145% (8 values).", "For ZrO2 and its alloys alone, the sizes were off by these amounts: static permittivity −11 to +27% (6 values); optical permittivity +9% (1 value).", "Laboratories differ by up to about half on these permittivities. Stiffnesses, piezoelectric constants, strained films and uncompensated vacancies weren't checked against measurements.", "Against denser k-meshes, in one or two doped cells, the semilocal permittivities, stiffnesses and e33 moved by 0.2% at most, and the shears' e by under 2%, but the one k-point splits tetragonal HfO2's two equal principal values by up to 6%.", "In 16 polar cells VASP, along our DFT code's patterns of shifts, differed on average by 2.9% in the ions' part of ε33, 3.7% in e33 and 0.6% in C33.", "In 3 doped hafnias, the standard deviation between two or three quasi-random arrangements was 0 to 2% in the monoclinic phase's mean static permittivity, 1 to 5% in the polar one's, 18 to 39% in the tetragonal one's and 7 to 43% in e33.", "In 5 doped zirconias, the standard deviation between two or three quasi-random arrangements was 0 to 1% in the monoclinic phase's mean static permittivity, 1 to 10% in the polar one's, 2 to 7% in the tetragonal one's and 3 to 32% in e33."], "doubts": ["Some of these results are doubtful; see the notes after them."], "phases": {"polar orthorhombic (Pca2₁)": {"mean_static_permittivity": {"r²SCAN+rVV10": 21.2, "r²SCAN": 22.0, "PBEsol": 22.6, "LDA": 21.4}, "static_permittivity_normal_to_the_film": {"r²SCAN+rVV10": 22.2, "r²SCAN": 23.0, "PBEsol": 23.2, "LDA": 21.9}, "static_permittivity_11_22_33": {"r²SCAN+rVV10": [19.2, 22.3, 22.2], "r²SCAN": [19.8, 23.2, 23.0], "PBEsol": [20.5, 24.2, 23.2], "LDA": [19.4, 22.9, 21.9]}, "mean_optical_permittivity": {"r²SCAN+rVV10": 4.71, "r²SCAN": 4.69, "PBEsol": 5.11, "LDA": 5.14}, "e33_C_per_m2": {"r²SCAN+rVV10": -1.41, "r²SCAN": -1.29, "PBEsol": -1.35, "LDA": -1.51}, "e31_C_per_m2": {"r²SCAN+rVV10": -1.58, "r²SCAN": -1.88, "PBEsol": -1.55, "LDA": -1.27}, "e32_C_per_m2": {"r²SCAN+rVV10": -1.61, "r²SCAN": -1.62, "PBEsol": -1.56, "LDA": -1.53}, "e15_C_per_m2": {"r²SCAN+rVV10": -0.25, "r²SCAN": -0.33, "PBEsol": -0.25, "LDA": -0.17}, "e24_C_per_m2": {"r²SCAN+rVV10": 0.55, "r²SCAN": 0.53, "PBEsol": 0.59, "LDA": 0.62}, "d33f_pm_per_V": {"r²SCAN+rVV10": -3.71, "r²SCAN": -3.37, "PBEsol": -3.7, "LDA": -4.02}, "C11_C22_C33_GPa": {"r²SCAN+rVV10": [387, 379, 381], "r²SCAN": [363, 378, 383], "PBEsol": [369, 362, 365], "LDA": [406, 379, 376]}, "C23_C13_C12_GPa": {"r²SCAN+rVV10": [123, 112, 144], "r²SCAN": [122, 104, 133], "PBEsol": [120, 111, 140], "LDA": [127, 127, 158]}, "C44_C55_C66_GPa": {"r²SCAN+rVV10": [95, 92, 127], "r²SCAN": [93, 85, 122], "PBEsol": [88, 85, 119], "LDA": [93, 94, 129]}, "gap_eV": {"r²SCAN+rVV10": 4.5, "r²SCAN": 4.52, "PBEsol": 3.93, "LDA": 3.91, "HSE06": 5.58}, "lattice_constants_A": {"r²SCAN+rVV10": [5.253, 5.019, 5.071], "r²SCAN": [5.269, 5.033, 5.087], "PBEsol": [5.249, 5.02, 5.069], "LDA": [5.202, 4.979, 5.023]}, "what_explains_them_in_r²SCAN+rVV10": {"angles_deg": [90.1, 90.1, 90.0], "volume_per_cation_site_A3": 33.42, "density_g_per_cm3": 10.369, "by_element": {"Ba": {"coordination": 6.9, "bond_A": 2.59, "bader_charge_e": 1.53, "mean_born_charge_e": 2.86, "shift_against_O_pm_per_MV_per_cm": 0.48, "shift_against_O_pm_per_percent_of_strain": -1.71}, "Hf": {"coordination": 6.7, "bond_A": 2.129, "bader_charge_e": 2.73, "mean_born_charge_e": 5.18, "shift_against_O_pm_per_MV_per_cm": 0.73, "shift_against_O_pm_per_percent_of_strain": -1.03}, "O": {"coordination": 3.3, "bond_A": 2.129, "bader_charge_e": -1.37, "mean_born_charge_e": -2.6}}, "mean_stress_in_the_plane_GPa": 0.0, "anions'_mean_polar_shift_A": 0.289, "vacancies'_and_guest_anions'_sites": [{"what": "anion vacancy", "bonded_sites": ["Ba", "Hf", "Hf"], "nearest_dopant_A": 2.0}], "effective_polar_frequency_per_cm": 304, "ions'_part_of_the_permittivity_33": {"linear": 17.6, "between fields of ±1 MV/cm": 17.6}, "with_the_ions_clamped": {"e33_C_per_m2": 0.58, "C33_GPa": 438}, "ions'_part_of_e33_C_per_m2": {"linear": -1.99, "between strains of ±0.5%": -1.99}}}, "tetragonal (P4₂/nmc)": {"orientation": "It has its fourfold axis in the film's plane.", "mean_static_permittivity": {"r²SCAN+rVV10": 30.1, "r²SCAN": 31.5, "PBEsol": 32.0, "LDA": 30.8}, "static_permittivity_normal_to_the_film": {"r²SCAN+rVV10": 32.6, "r²SCAN": 34.6, "PBEsol": 34.8, "LDA": 32.5}, "static_permittivity's_principal_values": {"r²SCAN+rVV10": [23.8, 31.3, 35.2], "r²SCAN": [24.6, 32.4, 37.4], "PBEsol": [25.5, 34.0, 36.6], "LDA": [24.3, 32.2, 35.9]}, "mean_optical_permittivity": {"r²SCAN+rVV10": 4.71, "r²SCAN": 4.68, "PBEsol": 5.11, "LDA": 5.14}, "gap_eV": {"r²SCAN+rVV10": 4.79, "r²SCAN": 4.81, "PBEsol": 4.23, "LDA": 4.2, "HSE06": 5.95}, "lattice_constants_A": {"r²SCAN+rVV10": [5.253, 5.019, 5.102], "r²SCAN": [5.269, 5.033, 5.115], "PBEsol": [5.249, 5.02, 5.098], "LDA": [5.202, 4.979, 5.053]}, "share_of_Hf_and_Zr_with_eight_bonds_of_those_that_vacancies_allow": {"r²SCAN+rVV10": 0.37, "r²SCAN": 0.29, "PBEsol": 0.41, "LDA": 0.44}, "what_explains_them_in_r²SCAN+rVV10": {"angles_deg": [91.3, 88.5, 90.0], "volume_per_cation_site_A3": 33.61, "density_g_per_cm3": 10.312, "by_element": {"Ba": {"coordination": 8.3, "bond_A": 2.639, "bader_charge_e": 1.54, "mean_born_charge_e": 2.81, "shift_against_O_pm_per_MV_per_cm": 1.05}, "Hf": {"coordination": 6.6, "bond_A": 2.133, "bader_charge_e": 2.73, "mean_born_charge_e": 5.21, "shift_against_O_pm_per_MV_per_cm": 1.14}, "O": {"coordination": 3.3, "bond_A": 2.138, "bader_charge_e": -1.37, "mean_born_charge_e": -2.61}}, "mean_stress_in_the_plane_GPa": 1.0, "anions'_mean_tetragonal_shift_along_a_b_c_A": [0.22, 0.03, 0.11], "vacancies'_and_guest_anions'_sites": [{"what": "anion vacancy", "bonded_sites": ["Ba", "Hf", "Hf", "Hf"], "nearest_dopant_A": 2.4}], "effective_polar_frequency_per_cm": 244, "ions'_part_of_the_permittivity_33": {"linear": 27.9, "between fields of ±1 MV/cm": 28.0}}}, "monoclinic (P2₁/c)": {"orientation": "It has its long axis (when stress-free) along the film's normal and its twofold axis in the film's plane.", "mean_static_permittivity": {"r²SCAN+rVV10": 17.6, "r²SCAN": 18.1, "PBEsol": 18.6, "LDA": 17.7}, "static_permittivity_normal_to_the_film": {"r²SCAN+rVV10": 15.1, "r²SCAN": 15.6, "PBEsol": 15.8, "LDA": 15.0}, "static_permittivity's_principal_values": {"r²SCAN+rVV10": [14.6, 19.0, 19.1], "r²SCAN": [15.1, 19.4, 19.8], "PBEsol": [15.4, 20.1, 20.2], "LDA": [14.6, 19.1, 19.4]}, "mean_optical_permittivity": {"r²SCAN+rVV10": 4.6, "r²SCAN": 4.56, "PBEsol": 4.97, "LDA": 5.0}, "gap_eV": {"r²SCAN+rVV10": 4.61, "r²SCAN": 4.61, "PBEsol": 4.0, "LDA": 3.97, "HSE06": 5.71}, "lattice_constants_A": {"r²SCAN+rVV10": [5.253, 5.019, 5.254], "r²SCAN": [5.269, 5.033, 5.287], "PBEsol": [5.249, 5.02, 5.27], "LDA": [5.202, 4.979, 5.215]}, "what_explains_them_in_r²SCAN+rVV10": {"angles_deg": [98.4, 90.1, 90.0], "volume_per_cation_site_A3": 34.26, "density_g_per_cm3": 10.116, "by_element": {"Ba": {"coordination": 5.8, "bond_A": 2.544, "bader_charge_e": 1.53, "mean_born_charge_e": 2.89, "shift_against_O_pm_per_MV_per_cm": 0.56}, "Hf": {"coordination": 6.6, "bond_A": 2.123, "bader_charge_e": 2.72, "mean_born_charge_e": 5.12, "shift_against_O_pm_per_MV_per_cm": 0.43}, "O": {"coordination": 3.3, "bond_A": 2.124, "bader_charge_e": -1.36, "mean_born_charge_e": -2.57}}, "mean_stress_in_the_plane_GPa": -0.7, "vacancies'_and_guest_anions'_sites": [{"what": "anion vacancy", "bonded_sites": ["Ba", "Hf", "Hf"], "nearest_dopant_A": 2.1}], "effective_polar_frequency_per_cm": 339, "ions'_part_of_the_permittivity_33": {"linear": 10.7, "between fields of ±1 MV/cm": 10.7}}}}, "r²SCAN+rVV10_structure_of_the_polar_phase": {"cell_A": [[10.506, 0.0, 0.0], [0.0, 10.038, 0.0], [-0.026, -0.02, 10.141]], "fractional_positions": {"Ba": "0.0081 0.0338 0.0116", "Hf": "0.9800 0.9892 0.5017; 0.0131 0.7602 0.7551; 0.0140 0.7560 0.2492; 0.9824 0.4828 0.9975; 0.9807 0.4960 0.5028; 0.0158 0.2605 0.7393; 0.0097 0.2667 0.2709; 0.7672 0.9875 0.7480; 0.7634 0.9876 0.2501; 0.7388 0.7611 0.0015; 0.7326 0.7586 0.5005; 0.7653 0.4887 0.7508; 0.7642 0.4915 0.2478; 0.7264 0.2559 0.9991; 0.7278 0.2552 0.4979; 0.4830 0.9867 0.9996; 0.4808 0.9873 0.5008; 0.5178 0.7569 0.7508; 0.5156 0.7573 0.2500; 0.4883 0.4940 0.9986; 0.4822 0.4908 0.4978; 0.5170 0.2560 0.7468; 0.5135 0.2562 0.2493; 0.2646 0.9845 0.7525; 0.2647 0.9855 0.2546; 0.2346 0.7533 0.9987; 0.2293 0.7575 0.5012; 0.2663 0.4930 0.7455; 0.2643 0.4904 0.2464; 0.2532 0.2636 0.9875; 0.2352 0.2557 0.4964", "O": "0.8644 0.8514 0.8710; 0.8801 0.8507 0.6243; 0.8667 0.8540 0.3787; 0.8731 0.8400 0.1333; 0.9334 0.5835 0.8202; 0.8137 0.5889 0.5705; 0.9313 0.5858 0.3207; 0.8143 0.5802 0.0652; 0.8675 0.3448 0.8751; 0.8804 0.3557 0.6232; 0.8629 0.3549 0.3778; 0.8874 0.3444 0.1264; 0.9309 0.0896 0.7760; 0.8072 0.0821 0.5519; 0.9353 0.0860 0.3066; 0.7907 0.0916 0.0761; 0.6162 0.8938 0.8773; 0.6300 0.8932 0.6253; 0.6141 0.8922 0.3759; 0.6290 0.8938 0.1261; 0.6825 0.6575 0.8182; 0.5640 0.6591 0.5676; 0.6822 0.6575 0.3194; 0.5676 0.6595 0.0706; 0.6164 0.3944 0.8728; 0.6314 0.3932 0.6241; 0.6137 0.3938 0.3737; 0.6328 0.3921 0.1249; 0.6796 0.1569 0.8178; 0.5618 0.1579 0.5688; 0.6782 0.1592 0.3184; 0.5495 0.1632 0.0651; 0.3706 0.8511 0.8766; 0.3800 0.8533 0.6273; 0.3656 0.8504 0.3773; 0.3857 0.8558 0.1258; 0.4329 0.5901 0.8195; 0.3156 0.5891 0.5684; 0.4303 0.5860 0.3154; 0.3156 0.5827 0.0673; 0.3726 0.3577 0.8676; 0.3831 0.3527 0.6201; 0.3631 0.3534 0.3695; 0.3858 0.3564 0.1205; 0.4258 0.0923 0.8234; 0.3121 0.0870 0.5697; 0.4301 0.0875 0.3204; 0.2921 0.0853 0.0687; 0.1287 0.8821 0.8708; 0.1278 0.8967 0.6252; 0.1143 0.8933 0.3778; 0.1453 0.8699 0.1371; 0.1801 0.6522 0.8202; 0.0646 0.6601 0.5735; 0.1821 0.6544 0.3258; 0.0703 0.6413 0.0769; 0.1215 0.3912 0.8754; 0.1343 0.3935 0.6229; 0.1162 0.3999 0.3765; 0.1305 0.3534 0.1221; 0.1751 0.1539 0.8259; 0.0616 0.1676 0.5528; 0.1785 0.1575 0.3146"}}, "notes_on_the_results": {"doubts": ["In every method the tetragonal cell has distorted with the cell's own period, and only 29 to 44% of the Hf and Zr that could have eight bonds keep them. That can halve its permittivity."]}, "run_times": ["one phase's search with PET-MAD, and its r²SCAN+rVV10 relaxations in our DFT code, 3 runs (95 atoms): 402 to 1,576 s each on 4 vCPUs (AMD EPYC).", "one phase's search with PET-MAD, and its r²SCAN+rVV10 relaxations in our DFT code, 3 runs (95 atoms): 606 to 2,092 s each on 8 vCPUs (AMD EPYC).", "one phase's r²SCAN+rVV10 relaxations in our DFT code as a clamped film, with starts and steps from PET-MAD, 3 runs (95 atoms): 117 to 388 s each on 8 vCPUs (AMD EPYC).", "r²SCAN+rVV10 relaxations and responses to fields and strains, for 3 phases, in our DFT code (95 atoms): 5,961 s on 16 vCPUs (Intel Xeon 6975P-C).", "the phases relaxed again in r²SCAN, in our DFT code, with steps from PET-MAD (95 atoms): 534 s on 8 vCPUs (Intel Xeon).", "r²SCAN relaxations and responses to fields and strains, for 3 phases, in our DFT code (95 atoms): 1,486 s on 16 vCPUs (AMD EPYC).", "the phases relaxed again in PBEsol, in our DFT code, with steps from PET-MAD (95 atoms): 498 s on 8 vCPUs (Intel Xeon).", "PBEsol relaxations and responses to fields and strains, for 3 phases, in our DFT code (95 atoms): 1,960 s on 16 vCPUs (Intel Xeon 6975P-C).", "the phases relaxed again in LDA, in our DFT code, with steps from PET-MAD (95 atoms): 510 s on 8 vCPUs (Intel Xeon).", "LDA relaxations and responses to fields and strains, for 3 phases, in our DFT code (95 atoms): 3,568 s on 16 vCPUs (Intel Xeon).", "HSE06 single points in our DFT code, with a search for lower electronic states (95 atoms): 1,802 s on 16 vCPUs (Intel Xeon 6975P-C)."]}